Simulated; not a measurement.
{"formula": "Cs2HgBe2I6", "space_group": "P-1", "property": "electric field gradients and quadrupole couplings", "method": {"name": "r²SCAN+rVV10", "program": "dft", "known_error": "These runs use's own PAW data, which differ from the ground state's."}, "notes": ["The gradients are for atoms at rest. Vzz is the tensor's principal value of largest size. A coupling is the size of eQVzz/h, for the isotope's tabulated quadrupole moment Q (Stone, IAEA, INDC(NDS)-0833, 2021). A site's number counts its element's sites in the structure's order.", "Spin–orbit coupling is left out, which can move the gradients at and beside Hg and I. In our tests it moved some heavy elements' by next to nothing, and Bi's in Bi₂Se₃ by over half.", "We haven't compared a gradient at Hg with measurement, so the known error doesn't cover it.", "The remaining notes are on the crystal's structure and ground state.", "The gap of a halide in r²SCAN+rVV10 is typically 25 to 35% too narrow, by our tests.", "With spin–orbit coupling a gap in r²SCAN+rVV10 is usually too narrow, so it needn't be nearer the real one than the gap without."], "caution": "Some of these results are doubtful; see the notes after them.", "values": {"sites": {"Cs": {"Vzz_1e21_V_per_m2": -2.76, "asymmetry": 0.45, "isotope": "133Cs", "quadrupole_coupling_size_MHz": 0.229, "highest_NQR_line_MHz": 0.048}, "Hg": {"Vzz_1e21_V_per_m2": -6.84, "asymmetry": 0.57, "Vzz_axis": "at 87° to its shortest bond (to Cs)", "isotope": "201Hg", "quadrupole_coupling_size_MHz": 64.0, "highest_NQR_line_MHz": 33.7}, "Be": {"Vzz_1e21_V_per_m2": -0.25, "asymmetry": 0.8, "isotope": "9Be", "quadrupole_coupling_size_MHz": 0.315, "highest_NQR_line_MHz": 0.173}, "I1": {"Vzz_1e21_V_per_m2": 32.1, "asymmetry": 0.27, "isotope": "127I", "quadrupole_coupling_size_MHz": 533, "highest_NQR_line_MHz": 158}, "I2": {"Vzz_1e21_V_per_m2": -29.0, "asymmetry": 0.09, "isotope": "127I", "quadrupole_coupling_size_MHz": 482, "highest_NQR_line_MHz": 144}, "I3": {"Vzz_1e21_V_per_m2": 31.8, "asymmetry": 0.16, "isotope": "127I", "quadrupole_coupling_size_MHz": 528, "highest_NQR_line_MHz": 158}}}, "structure": {"cell": {"a": 6.644, "b": 7.686, "c": 10.106, "alpha": 115.58, "beta": 79.61, "gamma": 90.41}, "sites": [["Cs", "2i", 0.209, 0.2345, 0.7487], ["Hg", "1a", 0, 0, 0], ["Be", "2i", 0.1672, 0.3585, 0.3542], ["I", "2i", 0.3116, 0.4394, 0.1576], ["I", "2i", 0.2138, 0.6202, 0.5987], ["I", "2i", 0.2803, 0.0471, 0.3212]], "relaxed_in": "r²SCAN+rVV10", "starting_structure": "a calculated one from the Alexandria database"}, "ground_state": {"method": "r²SCAN+rVV10", "program": "dft", "energy_above_hull_meV_per_atom": 61, "magnetic_order": "none"}, "notes_on_the_results": {"notes": ["Where the asymmetry is near 1, Vzz's sign and axis say little.", "The remaining notes are on the crystal's structure and ground state.", "The crystal's relaxation moved far from the starting structure."]}, "run_times": {"this_property": ["r²SCAN+rVV10 single point with electric field gradients (11 atoms, 96 k-points): 61 s on 4 vCPUs (Intel Xeon)."]}}